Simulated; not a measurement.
{"formula": "SrBi2O6", "space_group": "P6_3/mcm", "property": "band gap under pressure", "method": {"name": "r²SCAN, from cells of slightly less and more volume with the shape and atoms relaxed, at 0 K", "program": "dft", "known_error": "In our tests of r²SCAN on nine mostly stiff crystals without moments, the gap's dE/d ln V was on average 1.0 eV from the measured one and its dE/dP 7 meV per GPa, though a soft crystal's error per GPa can be many times that."}, "notes": ["The slopes leave out spin–orbit coupling, which can change them.", "The remaining notes are on the crystal's structure and ground state.", "The gap in r²SCAN is typically 20 to 30% too narrow, by our tests."], "caution": "The crystal's structure or ground state is in some doubt; see the notes after the results.", "structure": {"cell": {"a": 5.547, "c": 10.947}, "sites": [["Sr", "2a", 0, 0, 0.25], ["Bi", "4d", "1/3", "2/3", 0], ["O", "12k", 0.3694, 0, 0.1068]], "relaxed_in": "r²SCAN", "starting_structure": "a guess, made by putting other elements into another crystal's structure, and relaxing or resizing it with learned potentials"}, "values": {"gap_slope_with_pressure_meV_per_GPa": 27.2, "gap_slope_with_log_volume_eV": -2.13, "least_direct_gap_slope_with_log_volume_eV": -2.48, "hydrostatic_bulk_modulus_GPa": 78.2}, "ground_state": {"method": "r²SCAN", "program": "dft", "energy_above_hull_meV_per_atom": 31, "band_gap_eV": 1.65, "band_gap_with_spin_orbit_eV": 1.68, "magnetic_order": "none"}, "notes_on_the_results": {"notes": ["With 2% less and more volume (steps of 0.02 in ln V), and the shape and atoms relaxed, the pressure changes by +1.65 and −1.48 GPa, which is a bulk modulus of 78.2 GPa. Each 1% of volume changes a by 0.20% and c by 0.61%.", "The r²SCAN gap changes by +42 meV when squeezed and by −43 meV when stretched, so dE/d ln V is −2.13 eV and dE/dP is 27.2 meV per GPa.", "The least direct gap changes by +49 meV when squeezed and by −50 meV when stretched, so its dE/d ln V is −2.48 eV and its dE/dP is 31.8 meV per GPa.", "The remaining notes are on the crystal's structure and ground state.", "Another structure of this formula, a measured one (COD 1544910) in space group P-31m, lies 10 meV per atom below the crystal."]}, "run_times": {"this_property": ["r²SCAN relaxation in a fixed cell, 5 runs (18 atoms, 196 k-points): from 8 s (1 step) to 16 s (4 steps) on 16 vCPUs (AMD EPYC), summing to 57 s.", "r²SCAN single point with band energies, 3 runs (18 atoms, bands at 36 k-points): from 19 s (48 k-points) to 19 s (32 k-points) on 4 vCPUs (AMD EPYC), summing to 57 s.", "Together these used 19 vCPU-minutes."]}}